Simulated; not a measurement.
{"formula": "PdAu3", "space_group": "Pmmn", "property": "orbital make-up of the electronic states", "method": {"name": "r²SCAN, with Löwdin's projections of the states", "program": "our DFT code", "known_error": "In our tests on 61 crystals, our DFT code and VASP agreed within 0.05 eV on a centre and 1 point on a share nine times in ten, but another choice of orbitals often changes a share by 10 to 60% of itself, and typically moves a centre by 0.1 eV, or by 0.3 for an early metal's d and 0.7 for a metal's p."}, "notes": ["Our DFT code projects the states on free atoms' orbitals, made orthogonal by Löwdin's method, and our own script averages over energy, so counts and shares are approximate.", "A shell's centre is the mean energy of the middle 80% of its filled states, over all its element's atoms, and its marks are the means around their 10% and 90% points. Its count includes its share of the bonds, so a formally empty shell has one too.", "Energies are from the Fermi level, and states are counted down to −12 eV. A shell may have gaps between its marks, so its centre is a mean and needn't be a level. Weight in a distant band can pull a mark far out, and the centre too.", "Densities of states are of both spins, and are converged to about 5%, except beside narrow peaks and in dips. Those at the Fermi level are averaged over about 0.1 eV, so beside a steep edge they take in its tail.", "These states are calculated without spin–orbit coupling, which would split Au 5d."], "caution": "Some of these results are doubtful; see the notes after them.", "structure": {"origin_choice": 2, "cell": {"a": 4.781, "b": 5.727, "c": 4.926}, "sites": [["Pd", "2a", 0.25, 0.25, 0.1693], ["Au", "2b", 0.25, 0.75, 0.1648], ["Au", "4e", 0.25, 0.5003, 0.6696]], "relaxed_in": "r²SCAN", "starting_structure": "a calculated one from the Open Quantum Materials Database"}, "values": {"filled_shells": {"Pd 4d": {"electrons_per_atom": 9.5, "centre_eV": -2.11, "lower_mark_eV": -4.9, "upper_mark_eV": -0.9}, "Au 5d": {"electrons_per_atom": 9.8, "centre_eV": -4.12, "lower_mark_eV": -6.0, "upper_mark_eV": -1.8}}, "states_at_the_fermi_level_per_eV_per_atom": 0.28, "mean_states_per_eV_per_atom_in_ranges_from_the_fermi_level": {"−1.5 to 0 eV": 1.12, "−0.3 to 0 eV": 0.29, "0 to 0.3 eV": 0.29, "0 to 1.5 eV": 0.28}, "shares_at_the_fermi_level_percent": {"Pd 4d": 26, "Au 5d": 23, "the rest": 50}, "states_at_the_fermi_level_per_eV_per_atom_of_its_element": {"Pd 4d": 0.3, "Au 5d": 0.088}}, "ground_state": {"method": "r²SCAN", "program": "our DFT code", "energy_above_hull_meV_per_atom": 13, "magnetic_order": "none"}, "notes_on_the_results": {"notes": ["Within 1.5 eV of the Fermi level the density of states, per eV and atom and averaged over about 0.1 eV, is highest (2.52) at −1.10 eV. It stays above half of that from −2.43 to −0.88 eV, which reaches beyond those 1.5 eV. Within 1.5 eV of the Fermi level it is lowest (0.27) at +0.90 eV.", "The rest of the states lies in shells that aren't named, such as most elements' outer s, or in no orbital, as between the atoms. At the Fermi level it is so large that the named shells are a poor description. Most metals' empty p shells aren't projected on, so their neighbours' counts and shares take in part of that weight.", "The remaining notes are on the crystal's structure and ground state.", "The crystal lies 13 meV per atom above another structure of this formula, one built by analogy with a form of PdCu₃, in space group P4/mmm."]}, "run_times": {"this_property": ["Our DFT code, r²SCAN single point with density of states (8 atoms, 336 k-points, 2,184-point k-mesh for the density of states): 47 s on 16 vCPUs (Intel Xeon)."]}}